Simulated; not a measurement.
{"formula": "CaAl2Te4", "space_group": "P4/nbm", "property": "point defect", "of": {"defect": "Si on Al's site", "site": ["Al", "2c", 0.75, 0.25, 0]}, "method": {"name": "DD-RSH-CAM supercell at one k-point, with the atoms held where r²SCAN+rVV10 left them after a search in PBEsol, and corrected for its size", "program": "VASP 6.6.1, with our DFT code for the band gap and the permittivities, and pydefect 0.10.1 for the correction", "known_error": "Seventeen donors' levels were 0.19 eV from measured ones on average, but the six deeper than 0.1 eV were 0.4 off and the worst 1.7."}, "notes": ["Charges from +1 to −1 were calculated, in a supercell of 56 atoms whose images lie 13.2 Å apart. There, at one mean-value k-point, away from Γ, VASP relaxed twelve defect structures with PBEsol, and then, with r²SCAN+rVV10, the best at each charge that the defect held. A relaxation stops, often at its first step in the second functional, once it is predicted to gain under 4 meV more in the first or 8 meV in the second, and that gain is counted. One that runs out of steps may have up to 50 meV left. The size correction (after Kumagai and Oba) uses a static permittivity of 12.2 to 12.9 by axis. Of two sites it is on the one that is lowest at a charge of +1, by 0.16 eV in PBEsol. Its other charges were started only there, and on another site its levels may differ.", "Only the nearest neighbours are listed, so longer bonds may be left out.", "The remaining notes are on the crystal's structure and ground state.", "The gap in r²SCAN+rVV10 is typically 20 to 30% too narrow, by our tests.", "With spin–orbit coupling a gap in r²SCAN+rVV10 is usually too narrow, so it needn't be nearer the real one than the gap without."], "caution": "Some of these results are doubtful; see the notes after them.", "values": {"host_band_gap_eV": 2.19, "stable_charges": null, "transition_levels": [{"charges": "+1/-1", "above_valence_band_eV": null, "below_conduction_band_eV": null}]}, "structure": {"origin_choice": 2, "cell": {"a": 8.08, "c": 6.703}, "sites": [["Ca", "2a", 0.25, 0.25, 0], ["Al", "2c", 0.75, 0.25, 0], ["Al", "2d", 0.75, 0.25, 0.5], ["Te", "8m", 0.0725, 0.9275, 0.2474]], "relaxed_in": "r²SCAN+rVV10", "starting_structure": "a calculated one, made by putting other elements into a structure from the Materials Project or the Crystallography Open Database and relaxing it with the learned potential PET-OMat"}, "ground_state": {"method": "r²SCAN+rVV10", "program": "our DFT code", "energy_above_hull_meV_per_atom": 7, "magnetic_order": "none"}, "notes_on_the_results": {"notes": ["VASP then ran DD-RSH-CAM on two of the defect's structures and on the perfect cell, with the atoms held. Those are the states that were stable in r²SCAN or might become so, and the hybrid hasn't tested any other charge. The valence-band top is the perfect cell's highest level, moved by r²SCAN's step from its k-point to the true top, and the gap of 2.2 eV is DD-RSH-CAM's by our DFT code. These values leave out spin–orbit coupling, which narrows the ground state's gap by 0.12 eV. DD-RSH-CAM's share of exact exchange falls from 100% at short range to 14% at long range, which is the inverse of the crystal's electronic permittivity, and is half way between at 0.4 Å.", "As the Fermi level rises through the gap, the defect's charge seems to go from +1 to −1. (+1/−1) isn't settled: at a charge of 0, the search for a trapped electron found only one that has at most a quarter of its orbital on any one atom, and whose depth this method can't give. Such a carrier can still be a small polaron that one atom shares with its neighbours. By r²SCAN or r²SCAN+rVV10, with the self-interaction taken out, most that we examined had over two thirds of their orbital on seven atoms. Whatever that state's energy, the charges +1 and −1 cross 1.96 eV above the valence-band top and 0.23 eV below the conduction-band bottom, so the donor level is at least that deep. The charge of −1 may not be stable at all, since the state at a charge of 0 may lie lower.", "Counting from the valence-band top, the study from r²SCAN+rVV10's energies, in HSE06's gap of 2.0 eV, has (+1/−1) unsettled at 1.82 eV. Not all of that study's levels are settled.", "At a charge of +1, it has 4 Te at 2.54 Å, where Al had 4 Te at 2.62 Å. At a charge of −1, it has 4 Te at 2.72 to 2.77 Å, where Al had 4 Te at 2.62 Å."]}, "run_times": {"this_property": ["Our DFT code, r²SCAN DFPT permittivity and Born charges with their ground state (14 atoms, 36 k-points, further k-points of its own for the field's response): 37 s on 16 vCPUs (AMD EPYC).", "Our DFT code, RPA@r²SCAN dielectric matrix at one q-point with its ground state (14 atoms, 2 k-points, 1,826 empty bands, 150 eV screening cutoff): 91 s on 16 vCPUs (Intel Xeon).", "Our DFT code, DD-RSH-CAM single point (14 atoms, 36 k-points): 90 s on 16 vCPUs (Intel Xeon).", "Our DFT code, DD-RSH-CAM's screened stand-in single point with band energies (14 atoms, 36 k-points, bands at 1 k-point): 1.8 min on 16 vCPUs (Intel Xeon).", "Our DFT code, r²SCAN single point, 2 runs (14 atoms): 10 s (24 k-points) and 15 s (96 k-points) on 4 vCPUs (AMD EPYC).", "Our DFT code, r²SCAN single point with band energies (14 atoms, 24 k-points, bands at 53 k-points): 12 s on 16 vCPUs (AMD EPYC).", "Our DFT code, r²SCAN single point with band energies (14 atoms, 24 k-points, bands at 28 k-points): 20 s on 4 vCPUs (AMD EPYC).", "Our DFT code, HSE06 single point with band energies (14 atoms, 36 k-points, bands at 1 k-point): 53 s on 16 vCPUs (AMD EPYC).", "Our DFT code, r²SCAN single point with band energies (14 atoms, 54 k-points, bands at 4 k-points): 14 s on 4 vCPUs (Intel Xeon).", "Our DFT code, r²SCAN DFPT Γ-point phonons, permittivity and Born charges with their ground state (14 atoms, 36 k-points, further k-points of its own for the field's response): 1.8 min on 16 vCPUs (Intel Xeon).", "pydefect, finite-size charge corrections, 19 runs: 2 to 4 s each on 4 vCPUs, summing to 52 s.", "Its runs, timed or not, include those on the perfect crystal, and the semilocal search for the defect's structures."]}}